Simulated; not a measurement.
{"formula": "Ge3MoF9", "space_group": "Cc", "property": "band gap", "method": {"name": "HSE06, without phonons or spin–orbit coupling", "program": "dft", "known_error": "In our one test on a magnet of a 4d or 5d metal HSE06's gap was about 2 eV wider than the measured one, and in 44 magnetic insulators of 3d metals it missed by 0.7 eV on average."}, "notes": ["The least direct gap is taken within one spin.", "HSE06's band edges were sought on its k-mesh, at points where the ground state's bands lie at or near their edges, and where its own levels pointed to a narrower gap. So a place that symmetry doesn't fix is usually taken from those bands, and is only rough.", "Excitations within a partly filled d shell can absorb light far below this gap.", "An atomic sphere holds only a third to three quarters of a 4d or 5d ion's spin.", "Coordinates of k are in the reciprocal axes of the conventional cell.", "The remaining notes are on the crystal's structure and ground state.", "The gap in r²SCAN+U may be too narrow, but a U on Mo or W can also open a gap in a crystal that is really a metal.", "r²SCAN+U can choose the wrong magnetic order, or give one to a crystal that really has none."], "caution": "The crystal's structure or ground state is in some doubt; see the notes after the results.", "structure": {"cell": {"a": 13.357, "b": 7.62, "c": 10.141, "beta": 119.85}, "sites": [["Ge", "4a", 0, 0.0436, 0], ["Ge", "4a", 0.0662, 0.371, 0.7869], ["Ge", "4a", 0.2811, -0.0006, 0.9059], ["Mo", "4a", 0.2753, 0.3764, 0.6292], ["F", "4a", 0.0308, 0.2708, 0.9784], ["F", "4a", 0.1274, 0.1368, 0.8225], ["F", "4a", 0.2183, 0.1035, 0.2251], ["F", "4a", 0.1307, 0.398, 0.6517], ["F", "4a", 0.1933, 0.1927, 0.4617], ["F", "4a", 0.2122, 0.4352, -0.0487], ["F", "4a", 0.3614, 0.4325, 0.2977], ["F", "4a", 0.338, 0.2012, 0.8001], ["F", "4a", 0.4185, 0.3595, 0.5988]], "relaxed_in": "r²SCAN+U (U = 2.7 eV on Mo)", "starting_structure": "a calculated one from the Alexandria database"}, "values": {"band_gap_eV": 4.21, "gap_type": "indirect, but nearly direct", "valence_top_at": "Γ", "conduction_bottom_at": "near k = (0, 0.44, 0)", "least_direct_gap_eV": 4.23, "least_direct_gap_at": "near k = (0, 0.44, 0)", "sizes_of_the_largest_moments_within_atomic_spheres_μB": {"Mo": 1.69}}, "ground_state": {"method": "r²SCAN+U", "program": "dft", "energy_above_hull_meV_per_atom": 47, "band_gap_eV": 4.06, "magnetic_order": "ferromagnetic", "kind_of_order_is_decided_in_this_method": false}, "notes_on_the_results": {"notes": ["Both edges belong to the majority spin.", "The remaining notes are on the crystal's structure and ground state.", "The crystal's relaxation moved far from the starting structure.", "The magnetic order is undecided, since the lowest states are too close to rank with confidence.", "The gap depends on the order: in r²SCAN+U and on the same k-points, another state, with opposed spins and no net moment, has a gap that is 0.13 eV wider."]}, "run_times": {"this_property": ["HSE06 single point with band energies (26 atoms, 16 k-points, bands at 5 k-points, spin-polarised): 90 s on 16 vCPUs (AMD EPYC).", "PBEsol+U single point (26 atoms, 9 k-points, spin-polarised): 20 s on 4 vCPUs (AMD EPYC).", "HSE06 single point (26 atoms, 16 k-points, spin-polarised): 33 s on 16 vCPUs (AMD EPYC).", "Together these used 34 vCPU-minutes."]}}